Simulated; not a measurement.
{"formula": "K4Y3NpSe8", "space_group": "R-3m", "property": "Bader charges", "method": {"name": "r²SCAN+rVV10, with Bader's analysis of the density", "program": "our DFT code", "known_error": "In our tests on over 100 crystals, our DFT code's and VASP's mean charges of an element differed by 0.01 e in the median, and by about 0.3 e at most, in perchlorates, where our DFT code's match a calculation with all the electrons."}, "notes": ["A Bader charge is not an oxidation state: in a salt it's usually smaller, and in an alloy it also counts how the atoms share the space.", "Our own script averages the atoms' charges, and gives any maximum of the density on a bond between two like atoms of a non-metal or metalloid to those atoms.", "The values leave out spin–orbit coupling.", "The remaining notes are on the crystal's structure and ground state.", "A partly filled 5f shell has several states in r²SCAN, and a calculation can end in one that is up to 0.1 eV per atom above the lowest, with another gap and another ranking of the magnetic orders.", "The ground state's moments on neptunium are the spins alone, without the orbital moments that spin–orbit coupling brings. The real moments on neptunium, and their order, may be quite different, or they may vanish.", "r²SCAN puts the filled 5f levels of neptunium too high and the empty ones too low, so the real gap may be much wider than r²SCAN's.", "With spin–orbit coupling a gap in r²SCAN+rVV10 is usually too narrow, so it needn't be nearer the real one than the gap without.", "r²SCAN+rVV10 can choose the wrong magnetic order, or give one to a crystal that really has none."], "caution": "The crystal's structure or ground state is in some doubt; see the notes after the results.", "values": {"mean_charges_e": {"K": 0.8, "Y": 1.98, "Np": 1.8, "Se": -1.36}, "mean_basin_volumes_Å3": {"K": 21.3, "Y": 15.4, "Np": 22.0, "Se": 38.8}}, "structure": {"cell": {"a": 8.422, "c": 22.664}, "sites": [["K", "3a", 0, 0, 0], ["K", "9e", 0.5, 0, 0], ["Y", "9d", 0.5, 0, 0.5], ["Np", "3b", 0, 0, 0.5], ["Se", "6c", 0, 0, 0.2359], ["Se", "18h", 0.1637, 0.8363, 0.0968]], "relaxed_in": "r²SCAN+rVV10", "starting_structure": "a calculated one from the Alexandria database"}, "ground_state": {"method": "r²SCAN+rVV10", "program": "our DFT code", "energy_above_hull_meV_per_atom": 2, "magnetic_order": "antiferromagnetic"}, "notes_on_the_results": {"notes": ["The remaining notes are on the crystal's structure and ground state.", "The ground state's band edges weren't searched for again with spin–orbit coupling, so its gap with that may be too wide."]}, "run_times": {"this_property": ["Our DFT code, r²SCAN+rVV10 single point with Bader charges (32 atoms, 64 k-points, spin-polarised): 3.1 min on 16 vCPUs (AMD EPYC)."]}}